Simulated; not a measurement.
{"formula": "Mg8Pt2Sn", "space_group": "C2/m", "property": "plasma frequency and Fermi velocity", "method": {"name": "r²SCAN", "program": "The DFT code and BoltzTraP2 26.3.1", "known_error": "In our tests on 28 metals, its plasma frequencies missed the measured ones by 13% in the median and were mostly too high, most of all in the magnets Fe and FeSn, at 1.7 and 2.6 times the measured."}, "notes": ["BoltzTraP2 interpolated the bands from 2071 irreducible k-points. The sums over the Fermi surface are at 300 K, without spin–orbit coupling. The plasma frequency is Drude's, unscreened. All electrons are taken to have one mean free path λ, which isn't calculated. Correlations that make electrons heavier are left out."], "structure": {"cell": {"a": 15.835, "b": 4.451, "c": 6.821, "beta": 113.65}, "sites": [["Mg", "4i", 0.1065, 0, 0.4662], ["Mg", "4i", 0.1785, 0, 0.9397], ["Mg", "4i", 0.3062, 0, 0.7074], ["Mg", "4i", 0.4728, 0, 0.2554], ["Pt", "4i", 0.3204, 0, 0.3246], ["Sn", "2a", 0, 0, 0]], "relaxed_in": "r²SCAN", "starting_structure": "a calculated one from the Alexandria database"}, "values": {"plasma_frequency_eV": 5.02, "rms_fermi_velocity_1e5_m_per_s": 7.81, "resistivity_times_mean_free_path_1e-16_ohm_m2": 16.0, "lowest_plasma_frequency_eV": 4.5, "highest_plasma_frequency_eV": 5.51, "resistivity_times_mean_free_path_along_best_axis_1e-16_ohm_m2": 13.2, "resistivity_times_mean_free_path_along_worst_axis_1e-16_ohm_m2": 20.1}, "ground_state": {"method": "r²SCAN", "program": "dft", "energy_above_hull_meV_per_atom": 40, "magnetic_order": "none"}, "notes_on_the_results": {"notes": ["The plasma frequency is 5.51 eV along b, 5.01 at 9° from the normal to the ab plane and 4.50 at 9° from a, with a root mean square of 5.02. On their own k-mesh, these sums have 0.32 states per eV and atom at the Fermi level.", "The resistivity times λ is 13.2 × 10⁻¹⁶ Ω m² along b, 16.3 at 6° from the normal to the ab plane and 20.1 at 6° from a, with a harmonic mean of 16.0."]}, "run_times": {"this_property": ["r²SCAN single point with band energies, 8 runs (11 atoms, 192 k-points): from 10 s (bands at 112 k-points) to 26 s (bands at 1,036 k-points) on 16 vCPUs (AMD EPYC), summing to 2.2 min.", "BoltzTraP2, band interpolation and Boltzmann transport, 4 runs (11 atoms): from 6 s (6 bands, 112 irreducible k-points) to 26 s (7 bands, 2,071 irreducible k-points) on 4 vCPUs (AMD EPYC), summing to 52 s.", "Together these used 39 vCPU-minutes."]}}